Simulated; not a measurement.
{"formula": "CsScUSe5", "space_group": "Cmcm", "property": "altermagnetism and spin splitting", "method": {"name": "r²SCAN+rVV10", "program": "dft", "known_error": "Its classing of a given order agreed with a second analysis for all 137 antiferromagnets in our tests, so it is as sure as the calculated order and structure."}, "notes": ["These values belong to the calculated collinear order, which may well not be the real one, and another order would have others.", "The values leave out spin–orbit coupling.", "The remaining notes are on the crystal's structure and ground state.", "A partly filled 5f shell has several states in r²SCAN, and a calculation can end in one that is up to 0.1 eV per atom above the lowest, with another gap and another ranking of the magnetic orders.", "The moments on uranium are the spins alone, without the orbital moment, which opposes the spin and is usually as large or larger. The real moments on uranium, and their order, may be quite different, or they may vanish.", "r²SCAN puts the filled 5f levels of uranium too high and the empty ones too low, so the real gap may be much wider than r²SCAN's.", "r²SCAN+rVV10 can choose the wrong magnetic order, or give one to a crystal that really has none."], "values": {"is_altermagnet": false, "largest_spin_moment_within_a_sphere_μB": 1.97}, "structure": {"cell": {"a": 4.016, "b": 21.453, "c": 10.66}, "sites": [["Cs", "4c", 0, 0.1605, 0.25], ["Sc", "4a", 0, 0, 0], ["U", "4c", 0, 0.382, 0.25], ["Se", "4c", 0, 0.9794, 0.25], ["Se", "8f", 0, 0.2018, 0.6391], ["Se", "8f", 0, 0.4152, 0.5162]], "relaxed_in": "r²SCAN+rVV10", "starting_structure": "a calculated one from the Materials Project"}, "ground_state": {"method": "r²SCAN+rVV10", "program": "dft", "energy_above_hull_meV_per_atom": 0, "magnetic_order": "antiferromagnetic"}, "notes_on_the_results": {"notes": ["In the calculated order, spins are opposed in all of the U–U pairs at 4.02 Å. The real crystal's pattern can be another.", "It isn't an altermagnet, since a translation takes one spin's atoms to the other's, which makes the two spins' bands the same at every k-point. None of the orders that were searched is one."]}}